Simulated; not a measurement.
{"formula": "BaMg5Bi4", "space_group": "P-3m1", "property": "quasiparticle band gap", "method": {"name": "G₀W₀ from r²SCAN, without phonons or spin–orbit coupling", "program": "dft", "known_error": "In our tests on nine simple compounds of Tl, Pb or Bi, G₀W₀ from r²SCAN was 0.7 eV too wide on average without spin–orbit coupling."}, "notes": ["Spin–orbit coupling on Bi can narrow the gap by tenths of an eV or more where its p or d states form a band edge, above all a degenerate one.", "The DFT code gives the quasiparticle levels, and our own scripts extrapolate them in plane waves and k-points and interpolate them onto a denser mesh of k-points."], "structure": {"cell": {"a": 4.756, "c": 15.643}, "sites": [["Ba", "1a", 0, 0, 0], ["Mg", "1b", 0, 0, 0.5], ["Mg", "2d", "1/3", "2/3", 0.2048], ["Mg", "2d", "1/3", "2/3", 0.67], ["Bi", "2d", "1/3", "2/3", 0.3962], ["Bi", "2d", "1/3", "2/3", 0.8581]], "relaxed_in": "r²SCAN+rVV10", "starting_structure": "a calculated one, made by putting other elements into a structure from the Materials Project or the Crystallography Open Database and relaxing it with the learned potential PET-OMat"}, "values": {"band_gap_eV": 0.85, "gap_type": "indirect, but nearly direct", "valence_top_at": "Γ", "conduction_bottom_at": "M", "least_direct_gap_eV": 0.92, "least_direct_gap_at": "Γ", "numerical_error_eV": 0.07, "quasiparticle_weight_at_valence_top": 0.77, "quasiparticle_weight_at_conduction_bottom": 0.77, "gap_between_the_same_states_in_r²SCAN_eV": 0.58, "gap_between_the_same_states_with_bare_exchange_eV": 4.3, "band_gap_with_spin_orbit_eV": null}, "ground_state": {"method": "r²SCAN+rVV10", "program": "dft", "energy_above_hull_meV_per_atom": 7, "band_gap_eV": 0.55, "band_gap_with_spin_orbit_eV": 0.0, "magnetic_order": "none"}, "notes_on_the_results": {"notes": ["G₀W₀ starts from r²SCAN without rVV10, whose gap on this structure is 0.58 eV.", "On 50 k-points, with the screening and the empty bands cut off at 100 eV, G₀W₀'s gap is an unconverged 0.68 eV. Extrapolating the mesh, from 32 and 50 points, changes that by +0.04 eV. Extrapolating the basis, by runs with harder PAW files and cutoffs of up to 260 eV on a coarser mesh, and by a remainder that is fitted to higher cutoffs in small cells, changes it by +0.13 eV. The numerical error is about ±0.07 eV, mostly from the basis.", "The gap with spin–orbit coupling isn't given as a value. The coupling leaves r²SCAN with little or no gap. Adding its shifts all the same would leave 0.33 eV, which may be far out."]}, "run_times": {"this_property": ["G₀W₀@r²SCAN quasiparticle energies with their ground state, 3 runs (10 atoms): from 37 s (32 k-points, 756 bands, 100 eV screening cutoff) to 96 s (4 k-points, 2,993 bands, 260 eV screening cutoff) on 16 vCPUs, summing to 3.0 min.", "G₀W₀@r²SCAN quasiparticle energies with their ground state, 3 runs (10 atoms, 4 k-points): from 14 s (756 bands, 100 eV screening cutoff) to 83 s (1,551 bands, 165 eV screening cutoff) on 4 vCPUs (Intel Xeon), summing to 2.1 min.", "r²SCAN+rVV10 single point with band energies (10 atoms, 98 k-points, bands at 12 k-points): 12 s on 4 vCPUs (Intel Xeon).", "r²SCAN single point, 2 runs (10 atoms): 6 s (36 k-points) and 8 s (144 k-points) on 4 vCPUs (AMD EPYC).", "r²SCAN single point with band energies (10 atoms, 98 k-points, bands at 76 k-points): 11 s on 16 vCPUs (AMD EPYC).", "r²SCAN single point with band energies, 3 runs (10 atoms, 98 k-points): from 8 s (bands at 5 k-points) to 12 s (bands at 26 k-points) on 4 vCPUs (AMD EPYC), summing to 31 s.", "r²SCAN+SOC single point with band energies (10 atoms, 72 k-points, with a search for the band edges over many further k-points): 15 s on 16 vCPUs (Intel Xeon).", "Together these used 67 vCPU-minutes."]}}